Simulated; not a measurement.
{"formula": "CeAuSn", "space_group": "P6_3/mmc", "property": "Mössbauer parameters", "of": {"nucleus": "197Au"}, "method": {"name": "r²SCAN", "program": "dft", "known_error": "Those of linear gold(I) were 11 to 38% too small, and those of square-planar gold(III) up to 1.9 mm/s off, most of all where the measured one is near zero. These runs use the DFT code's usual PAW data, as the ground state did."}, "notes": ["The hyperfine field rests on the calculated magnetic order, leaves out its orbital and dipolar parts, which can be as large, and isn't given as a value. It has hardly been tested at this nucleus, and may be several times off.", "Spin–orbit coupling is left out, which can move the gradients at and beside Ce, Au and Sn. In our tests it moved some heavy elements' by next to nothing, and Bi's in Bi₂Se₃ by over half.", "The gradients are those of the magnetic state, whose order, uneven filling of the orbitals or slight distortion can give a site a gradient or an asymmetry that the structure's symmetry forbids.", "The line was fitted to shifts from −1.47 to +2.45 mm/s, so one outside that range may be further off.", "The remaining notes are on the crystal's structure and ground state.", "A real form can lie above another if it is made at high pressure or temperature. DFT can also misrank two forms, as r²SCAN puts rutile above anatase, and hcp Co above bcc.", "r²SCAN leaves the 4f electron of trivalent Ce at the Fermi level, which can make an insulator a metal. A partly filled 4f shell has several states in r²SCAN, and a calculation can end in one that is up to 0.1 eV per atom above the lowest.", "r²SCAN can give a metal moments that are too large, or that the real one lacks, and can choose the wrong order."], "caution": "The crystal's structure or ground state is in some doubt; see the notes after the results.", "structure": {"cell": {"a": 4.71, "c": 8.118}, "sites": [["Ce", "2a", 0, 0, 0], ["Au", "2c", "1/3", "2/3", 0.25], ["Sn", "2d", "1/3", "2/3", 0.75]], "relaxed_in": "r²SCAN", "starting_structure": "a calculated one from the Materials Project"}, "values": {"sites": {"Au": {"isomer_shift_mm_per_s": null, "quadrupole_splitting_mm_per_s": 3.6, "Vzz_1e21_V_per_m2": 34.0, "asymmetry": 0.0, "Vzz_axis": "along c", "contact_hyperfine_field_T": null}}}, "ground_state": {"method": "r²SCAN", "program": "dft", "energy_above_hull_meV_per_atom": 35, "magnetic_order": "antiferromagnetic", "kind_of_order_is_decided_in_this_method": false}, "notes_on_the_results": {"notes": ["The parameters are for atoms at rest. Velocities are for the γ ray of 77.3 keV. The splitting has the sign of eQVzz, for the ground level's tabulated quadrupole moment Q of +547 mb (Stone, IAEA, INDC(NDS)-0833, 2021).", "At Au the isomer shift comes out as +3.62 mm/s.", "At Au the calculation gives a contact hyperfine field of size 2.4 T.", "By Löwdin's projections in the DFT code, Au's d orbitals hold 9.61 electrons, and dxy + dx²−y² − (dxz + dyz)/2 − dz² is −0.08, with z along the axis of Vzz. These counts move charge from anions to cations, so they compare only between sites with like neighbours, and to about 0.03 electron. A positive imbalance makes Vzz more positive, but uneven p orbitals, which aren't counted, often outweigh it.", "The isomer shift is against a source in Pt, from the density at the nucleus by a straight line that is fitted to the measured shifts of 12 sites. It misses those by nearly a fifth of their range, so the shift isn't given as a value.", "The remaining notes are on the crystal's structure and ground state.", "The crystal lies 35 meV per atom above another structure of this formula, one built by analogy with a form of SmAuSn, in space group F-43m.", "The magnetic order is undecided, since the lowest states are too close to rank with confidence.", "Spin–orbit coupling takes the ground state's density of states at the Fermi level from 0.24 to 0.30 per eV per atom."]}, "run_times": {"this_property": ["r²SCAN single point with electric field gradients (12 atoms, 600 k-points, spin-polarised): 3.2 min on 16 vCPUs (Intel Xeon).", "r²SCAN single point with electric field gradients on a coarser k-mesh as a check (12 atoms, 300 k-points, spin-polarised): 3.3 min on 4 vCPUs (Intel Xeon).", "r²SCAN single point (12 atoms, 324 k-points, spin-polarised): 11 min on 16 vCPUs (AMD EPYC).", "Together these used 3.9 vCPU-hours."]}}